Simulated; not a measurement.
{"title": "A matched pair for the selective deposition of Ru: Ru(tmm)(CO)₃, with no inhibitor, on Ru(0001) and on SnO₂", "precursor": "Ru(tmm)(CO)₃ [tricarbonyl(trimethylenemethane)ruthenium]", "co-reactant": "H₂ [hydrogen]", "series": ["Selective deposition: each precursor, with no inhibitor, on two surfaces. The first is bare Ru(0001), and the second is hydroxylated rutile SnO₂(110), with 4.7 terminal OH and 4.7 bridging OH per nm²", "Selective deposition: Ru(tmm)(CO)₃ [tricarbonyl(trimethylenemethane)ruthenium], with no inhibitor, on two surfaces. The first is bare Ru(0001), and the second is each member in turn"], "method": "Plane-wave PAW DFT, on periodic slabs. Learned potentials quenched any glass and proposed the poses and paths, and r²SCAN+rVV10 refined the lowest, so it gives the structures, bond lengths and charges. The other functionals' energies are single points on those structures, with hybrids only where the slab has a gap. A lower pose or path may exist, and only a few sorts of first reaction were searched.", "known_errors": "Such calculations failed our test of whether they predict a measured selectivity. A kinetic rule, which we fixed beforehand, turned their energies into a call of growth on one surface, on the other, or with no selectivity. It was right for 22 of 50 published cases (44%), where always saying “no selectivity” is right for 25. Of the 25 selective cases it got 6 and had 3 backwards, and it called 9 of the other 25 selective. Where all the functionals agreed it was right for 19 of 38. On 24 further cases it got 11, as does that same guess. This tests the slabs, the energies and that rule together, and says nothing of any one energy's accuracy. The simpler comparisons of rates that are given here weren't tested themselves, and neither they nor the methods' agreement should be read as a forecast of whether or where a film grows. Each surface is one small, ideal patch, which is taken to stay as it is. A rate is that of the most reactive site that was found, however scarce, so a face with few such sites can seem as reactive as one with many. Steps, grain boundaries, dirt, later reactions, the precursor's decomposition in the gas and the growth of nuclei are left out, so a ratio of first steps' rates isn't a film's selectivity. This method's transition states missed our check against measurements: r²SCAN+rVV10 put 18 of 19, mostly of small molecules on silicon and metals, lower against the gas than experiments do, and was off by 0.38 eV on average (76% of their mean size, or 3.7 decades in a rate at 250 °C), and rev-vdW-DF2 by 0.30 eV (59%). A second check judged r²SCAN+rVV10's mean errors by pass marks that we fixed beforehand. Its measurements are mostly of small molecules, and its desorptions mostly of weakly bound ones, near 200 K. The 55 free-energy barriers to desorption from metals were 22% off, mostly too high, which passes, but is no better than guessing one value for all (rev-vdW-DF2 was 30% off, mostly too low, and misses). Without Au and Ag r²SCAN+rVV10's error is 32%, which would miss. The 31 on bare oxides and graphite were 18% off, which passes (rev-vdW-DF2 was 29% off, and misses). The 20 prefactors of desorption were 1.5 decades off, mostly too high, which only just passes, but is no better than guessing one value for all. The 16 free-energy barriers to a first reaction on metals were 26% off, mostly too low, which misses (rev-vdW-DF2 was 26% off, mostly too low, and misses). The 14 free-energy barriers to a layer's decomposition on metals were 51% off, mostly too high, which misses, and is no better than guessing one value for all (rev-vdW-DF2 was 50% off, and misses). The worst was four times too high, in a perfect layer that left its fragments no free site, and 3 more layers gave no value. The 10 chances that a precursor reacts at a collision were 4.2 decades off, too high in 8, which misses, and is no better than guessing one value for all (rev-vdW-DF2 was 4.0 decades off, too high in 8, and misses). About half of those references are our estimates from the dose that saturates a face, whereas the calculation is for its best site. The 12 chances that H₂ or CH₄ reacts at a collision with a metal were 1.6 decades off, too high in 12, which passes (rev-vdW-DF2 was 1.0 decades off, too high in 10, and passes). The 43 full layers' densities were 27% off, which misses. On metals the outcome was right for 42 of 43 molecules that react on heating, and 18 of 27 that leave whole, which misses. Another 5 of its slowest cases hadn't ended. No rate was checked for a precursor of Mo, Ru or Hf, on a native oxide, or for any precursor on a layer.", "definitions": "Energies are electronic ones, in eV, with no zero-point term. A binding energy, a top and a reaction energy count from the surface and the molecule apart, and are negative where they lie lower. A reaction's top is its highest saddle, or what stands in for one, and its products may lie higher still. Its barrier is that top above the whole molecule's bound state, as it's given. No barrier was searched between that state and the gas or a path's start, so the desorption barrier is taken as the binding's size. A reaction's values are those of the site where its path was followed, and its product may lie lower at another. A table of the fastest reaction's rates takes each method's own fastest at each temperature. A star marks what is bound to the surface, and ·H a molecule or ligand that has taken up a hydrogen.", "rates": {"about": "Rates are by transition-state theory, from each named method's energies on r²SCAN+rVV10's structures, with a value for each temperature. The spread is the range of the methods' logarithms. rev-vdW-DF2 and optB88-vdW are close kin, so their agreement shows little. Gases are ideal, with their translation, rigid rotation, symmetry number and spin. Calculated vibrations are r²SCAN+rVV10's harmonic ones, of the whole molecule and of the surface's light atoms that it engages. A small imaginary one counts as real, and any under 50 cm⁻¹ is raised to that. Estimated vibrations come from a rule of ours, which turns a gas's rigid motions into soft vibrations and is fitted to calculated ones, so their prefactors are only typical ones. On 919 calculated states, most of them outside that fit, it misses the free energy's thermal part by 12% on average (about 13-fold in a rate at 280 °C), and by far more with bulky ligands, so it's shifted to match a like calculated state where there is one. Every site is taken to cover 0.2 nm², to match the calculated one, to ignore its neighbours and to trap each molecule that strikes it while it's empty. Desorption follows from that by detailed balance. “At once” marks a constant over kT/h, about 10¹³ s⁻¹, where this theory fails and no spread is given. A reaction's rate is how fast an unreacted site is converted for good, if that were its only reaction. A product can fall back until its by-product leaves, or until a further step uses it up, which is assumed to take a second. Only the time that a site spends unreacted is counted, so a rate can exceed that step's. An H atom that splits off an arriving molecule on a metal is assumed not to return. The rate includes the wait for a molecule, so it can't exceed the collisions, and methods that all reach that limit may still differ on the barrier. Tunnelling, other conformers and a weakly bound molecule's free gliding are left out, so the spread isn't the whole error. These are single steps on an ideal face, and not rates of growth.", "celsius": [150, 250, 350], "pressures_Pa": {"precursor": 10, "co-reactant": 100}}, "surfaces": {"Ru(0001)": {"is": "bare Ru(0001)", "work_function_eV": {"r²SCAN+rVV10": 5.15}}, "SnO₂": {"is": "hydroxylated rutile SnO₂(110), with 4.7 terminal OH and 4.7 bridging OH per nm²", "note": "Binding on this face changes with the number of layers. On the bare slab, split water is bound about 0.1 eV (6%) more weakly than with five or six.", "slab's_band_edges_from_the_vacuum_eV": {"r²SCAN+rVV10": {"highest_filled": -7.49, "lowest_empty": -5.2}, "HSE06-D3(BJ)": {"highest_filled": -8.39, "lowest_empty": -5.0}}}}, "precursor_on_the_clean_surfaces": {"Ru(0001)": {"cell": "1.01 nm², 64 atoms before the gas, 3×3 k-points and 540 eV", "doubts": ["Some of these results are doubtful; see the notes after them."], "whole_molecule": {"held_by": "10 bonds between its C and the face's Ru, 3 bonds between its Ru and the face's Ru and 1 bond between its O and the face's Ru", "shortest_distances_Å": {"its C to the face's Ru": 2.0, "its Ru to the face's Ru": 2.66, "its O to the face's Ru": 2.19}, "its_most_stretched_bond": "Ru–C, by 61%", "bader_charge_of_the_bound_molecule_e": -1.39, "binding_energy_eV": {"r²SCAN+rVV10": -4.17, "rev-vdW-DF2": -3.54, "optB88-vdW": -3.2, "spread": "0.97 eV (23%)"}, "vibrations": "calculated", "desorption": {"log10_prefactor_per_second_at_250_C": 18.9, "log10_rate_constant_per_second": {"r²SCAN+rVV10": [-32.3, -22.5, -15.8], "rev-vdW-DF2": [-24.7, -16.3, -10.7], "optB88-vdW": [-20.7, -13.1, -8.0], "spread": [11.6, 9.4, 7.8]}}}, "fastest_reaction_by_r²SCAN+rVV10_at_250_C": {"equation": "Ru(tmm)(CO)₃ → C₇H₅O₃Ru* + H*, by C–H scission", "doubts": ["Its top is the highest structure on the lowest way through all that DFT's search calculated, and may be no true saddle.", "Some of these results are doubtful; see the notes after them."], "sort": "scission of one of its C–H bonds", "lengths_at_its_top_Å": {"C–H, parting": 1.57}, "bader_charge_of_the_gas's_atoms_at_its_end_e": -1.74, "barrier_eV": {"r²SCAN+rVV10": 0.26, "rev-vdW-DF2": 0.26, "optB88-vdW": 0.31, "spread": "0.05 eV (19%)"}, "top_eV": {"r²SCAN+rVV10": -3.91, "rev-vdW-DF2": -3.27, "optB88-vdW": -2.89, "spread": "1.02 eV (26%)"}, "reaction_energy_eV": {"r²SCAN+rVV10": -4.55, "rev-vdW-DF2": -3.88, "optB88-vdW": -3.49, "spread": "1.06 eV (23%)"}, "vibrations": "calculated", "log10_prefactor_per_second_at_250_C": 13.1, "notes_on_the_results": {"doubts": ["An approximate top stands in for its transition state, so its rate is rough."]}}, "log10_rate_of_the_fastest_reaction_per_site_per_second": {"r²SCAN+rVV10": [4.2, 4.2, 4.1], "rev-vdW-DF2": [4.2, 4.2, 4.1], "optB88-vdW": [4.2, 4.2, 4.1], "spread": [0.0, 0.0, 0.0]}, "other_reactions": [{"equation": "Ru(tmm)(CO)₃ → Ru(tmm)(CO)₂* + CO*", "doubts": ["Some of these results are doubtful; see the notes after them."], "r²SCAN+rVV10": {"top_eV": -3.94, "reaction_energy_eV": -4.26}, "notes_on_the_results": {"doubts": ["At 250 °C its product mostly falls back.", "Its top has no imaginary vibration among the atoms that were moved, so it's very flat, or needs more of the face to move.", "Its reaction energy is that of a lower form of the product, to which no way was calculated."]}}], "notes_on_the_results": {"doubts": ["The bound molecule has a bond far longer than in the gas (Ru–C, by 61%), so it's only loosely called whole. Its binding, and the barriers that count from it, are those of a molecule that has already opened or partly come apart."]}}, "SnO₂": {"cell": "1.29 nm², 180 atoms before the gas, 1×1 k-points and 540 eV", "whole_molecule": {"held_by": "no bond or hydrogen bond, going by distances", "shortest_distances_Å": {"its C to the face's H": 2.52}, "bader_charge_of_the_bound_molecule_e": 0.0, "binding_energy_eV": {"r²SCAN+rVV10": -0.56, "rev-vdW-DF2": -0.44, "optB88-vdW": -0.64, "HSE06-D3(BJ)": -0.61, "ωB97M-V": -0.57, "spread": "0.20 eV (36%)"}, "vibrations": "calculated", "desorption": {"log10_prefactor_per_second_at_250_C": 16.9, "log10_rate_constant_per_second": {"r²SCAN+rVV10": [11.6, 12.6, "at once"], "rev-vdW-DF2": ["at once", "at once", "at once"], "optB88-vdW": [10.6, 11.8, 12.6], "HSE06-D3(BJ)": [11.0, 12.2, 12.9], "ωB97M-V": [11.4, 12.5, "at once"]}}}, "fastest_reaction_by_r²SCAN+rVV10_at_250_C": {"equation": "O–H* + Ru(tmm)(CO)₃ → O–Ru(CO)₃(tmm·H)*", "doubts": ["Its top is the highest structure on the lowest way through all that DFT's search calculated, and may be no true saddle.", "Some of these results are doubtful; see the notes after them."], "sort": "addition of the face's O–H to its tmm ligand and its Ru", "lengths_at_its_top_Å": {"O–H, parting": 0.99, "H–C, forming": 2.46, "Ru–O, forming": 2.74}, "bader_charge_of_the_gas's_atoms_at_its_end_e": 0.73, "barrier_eV": {"r²SCAN+rVV10": 1.08, "rev-vdW-DF2": 0.97, "optB88-vdW": 0.9, "HSE06-D3(BJ)": 1.25, "spread": "0.35 eV (32%)"}, "top_eV": {"r²SCAN+rVV10": 0.52, "rev-vdW-DF2": 0.54, "optB88-vdW": 0.26, "HSE06-D3(BJ)": 0.65, "spread": "0.39 eV (75%)"}, "reaction_energy_eV": {"r²SCAN+rVV10": -0.88, "rev-vdW-DF2": -0.65, "optB88-vdW": -0.96, "HSE06-D3(BJ)": -0.85, "ωB97M-V": -1.0, "spread": "0.35 eV (40%)"}, "vibrations": "calculated", "log10_prefactor_per_second_at_250_C": 12.4, "notes_on_the_results": {"doubts": ["An approximate top stands in for its transition state, so its rate is rough.", "A stretch of that way, between two like minima, has no located saddle, and a higher one may lie there.", "Its reaction energy is that of a lower form of the product, to which no way was calculated."]}}, "log10_rate_of_the_fastest_reaction_per_site_per_second": {"r²SCAN+rVV10": [-7.6, -6.7, -7.7], "rev-vdW-DF2": [-7.9, -8.7, -9.6], "optB88-vdW": [-4.5, -5.8, -7.1], "HSE06-D3(BJ)": [-9.1, -7.5, -8.0], "spread": [4.6, 2.9, 2.5]}, "other_reactions": [{"equation": "Ru(tmm)(CO)₃ → Ru(tmm)(CO)₂* + CO", "r²SCAN+rVV10": {"top_eV": 1.1, "reaction_energy_with_the_by_product_in_the_gas_eV": 0.82}}]}}, "co_reactant_on_the_clean_surface": {"Ru(0001)": {"cell": "1.01 nm², 64 atoms before the gas, 3×3 k-points and 510 eV", "doubts": ["Some of these results are doubtful; see the notes after them."], "whole_molecule": {"held_by": "2 bonds between its H and the face's Ru", "shortest_distances_Å": {"its H to the face's Ru": 1.7}, "its_most_stretched_bond": "H–H, by 28%", "bader_charge_of_the_bound_molecule_e": -0.07, "binding_energy_eV": {"r²SCAN+rVV10": -0.68, "rev-vdW-DF2": -0.51, "optB88-vdW": -0.43, "spread": "0.25 eV (37%)"}, "vibrations": "calculated", "desorption": {"log10_prefactor_per_second_at_250_C": 14.7, "log10_rate_constant_per_second": {"r²SCAN+rVV10": [7.1, 8.5, 9.5], "rev-vdW-DF2": [9.1, 10.2, 10.9], "optB88-vdW": [10.1, 11.0, 11.6], "spread": [3.0, 2.5, 2.1]}}}, "fastest_reaction_by_r²SCAN+rVV10_at_250_C": {"equation": "H₂ → H* + H*", "doubts": ["Some of these results are doubtful; see the notes after them."], "sort": "scission of its H–H bond", "lengths_at_its_top_Å": {"H–H, parting": 1.17}, "bader_charge_of_the_gas's_atoms_at_its_end_e": -0.56, "barrier_eV": {"r²SCAN+rVV10": 0.02, "rev-vdW-DF2": 0.03, "optB88-vdW": 0.04, "spread": "0.02 eV"}, "top_eV": {"r²SCAN+rVV10": -0.66, "rev-vdW-DF2": -0.48, "optB88-vdW": -0.38, "spread": "0.28 eV (42%)"}, "reaction_energy_eV": {"r²SCAN+rVV10": -1.38, "rev-vdW-DF2": -1.17, "optB88-vdW": -1.04, "spread": "0.34 eV (25%)"}, "vibrations": "calculated", "notes_on_the_results": {"doubts": ["By r²SCAN+rVV10 at 250 °C its H could return within a second, so its rate holds only if that H is carried off."]}}, "log10_rate_of_the_fastest_reaction_per_site_per_second": {"r²SCAN+rVV10": [6.3, 6.2, 6.2], "rev-vdW-DF2": [6.3, 6.2, 6.2], "optB88-vdW": [6.3, 6.2, 6.2], "spread": [0.0, 0.0, 0.0]}, "notes_on_the_results": {"doubts": ["The bound molecule has a bond far longer than in the gas (H–H, by 28%), so it's only loosely called whole."]}}}, "comparison": {"about": "These are calculated steps on ideal slabs, and no forecast of whether or where a film grows, even where the methods agree. A rule that we built on such steps called 22 of 50 published cases of selective deposition rightly (44%), where always saying “no selectivity” gets 25. What follows comes from the same states as the rates above. The precursor's uptake is how often an empty site gains it for at least a second. Where the bound molecule stays that long, every collision is assumed to count, less any that a calculated saddle before that state turns back. Otherwise it's the collisions times the chance of its likeliest reaction that leaves its central atom there. It has a range where a product can fall back or carry that atom off, or where the whole molecule, if it ignored its neighbours, would fill most sites but leaves within a second, as the further step that uses that state up takes a second or no time. Where r²SCAN+rVV10 has a by-product leave within that second, its calculated exit is the further step, and gives no range.", "log10_of_the_precursor's_uptake_on_Ru(0001)_over_that_on_SnO₂": {"r²SCAN+rVV10": [11.8, 10.9, "9.5 to 11.8"], "rev-vdW-DF2": [12.2, "10.6 to 12.9", "9.6 to 13.7"], "optB88-vdW": [8.8, "7.9 to 9.9", "7.3 to 11.2"], "spread": [3.4, 3.0, 2.5]}, "at_250_C": "By r²SCAN+rVV10, on Ru(0001) the precursor binds by 4.2 eV and stays, and is assumed to be taken up at every collision, which is an upper limit, as any barrier on its way in is left out. On Ru(0001) its bound state already has a bond far longer than in the gas, and so is partly reacted. On SnO₂ the precursor is taken up by reacting (O–H* + Ru(tmm)(CO)₃ → O–Ru(CO)₃(tmm·H)*), at very roughly 10^-7 s⁻¹. On SnO₂ the top is approximate, so the rate is rough. On SnO₂ part of that reaction's way has no calculated top, so the rate may be too high. Its calculated uptake is at least tenfold faster on Ru(0001) by all 3 methods."}}